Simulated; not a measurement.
{"formula": "AcVAsO6", "space_group": "P312", "property": "effective masses", "method": {"name": "r²SCAN+U without spin–orbit coupling or phonons, as the bare bands' conductivity masses, averaged over each edge's carriers at 300 K", "program": "The DFT code and BoltzTraP2 26.3.1"}, "notes": ["A carrier's mass is the harmonic mean over directions.", "The distance to the next band is the least at one k-point, among the states within 0.1 eV of the edge.", "The masses are averaged over magnetic domains.", "The moments are held in their order, which a real crystal may have lost at 300 K. Another order, even of nearly the same energy, can halve or double a heavy mass.", "These masses can depend strongly on the U, and with the same U two codes differed by a quarter in one of our tests. Real carriers in such a crystal may hop as small polarons, which are left out.", "The remaining notes are on the crystal's structure and ground state.", "r²SCAN+U can choose the wrong magnetic order, or give one to a crystal that really has none.", "A U can give moments to a compound with one d electron that really has none, as it does the metal SrVO₃, and VO₂, whose ions really pair."], "caution": "Some of these results are doubtful; see the notes after them.", "values": {"electron_mass_mₑ": 11, "electron_masses_by_direction_mₑ": {"in the ab plane": 11, "along c": 11}, "electron_density_of_states_mass_mₑ": 12, "effective_density_of_conduction_states_at_300_K_per_cm3": 1e+21, "distance_to_the_next_conduction_band_of_its_spin_eV": 0.01, "hole_mass_mₑ": 6.1, "hole_masses_by_direction_mₑ": {"in the ab plane": 4.7, "along c": 15}, "hole_density_of_states_mass_mₑ": 6.0, "effective_density_of_valence_states_at_300_K_per_cm3": 3.7e+20, "distance_to_the_next_valence_band_of_its_spin_eV": 1.59}, "structure": {"cell": {"a": 5.042, "c": 5.326}, "sites": [["Ac", "1a", 0, 0, 0], ["V", "1d", "1/3", "2/3", 0.5], ["As", "1f", "2/3", "1/3", 0.5], ["O", "6l", 0.398, 0.0133, 0.3012]], "relaxed_in": "r²SCAN+U (U = 1 eV on V)", "starting_structure": "a calculated one from the Alexandria database"}, "ground_state": {"method": "r²SCAN+U", "program": "dft", "energy_above_hull_meV_per_atom": 66, "magnetic_order": "antiferromagnetic"}, "notes_on_the_results": {"notes": ["The gap of these bands, 1.47 eV, is well under HSE06's, 3.07, but HSE06 can overstate the gaps of such compounds, so either may be the nearer.", "The magnetic cell is twice as large as the crystal's primitive cell. That folds the bands, so the next band can be the same one, brought from another wavevector."], "on_the_method": {"known_error": "We have no test on magnets or on bands as narrow as its electrons' and holes', whose masses depend strongly on the functional and the U, and whose real carriers often hop as small polarons."}}, "run_times": {"this_property": ["r²SCAN+U single point with band energies, 4 runs (18 atoms, 256 k-points, spin-polarised): from 95 s (bands at 78 k-points) to 3.1 min (bands at 320 k-points) on 16 vCPUs (Intel Xeon), summing to 9.7 min.", "BoltzTraP2, band interpolation and Boltzmann transport (18 atoms, 6 bands, 253 irreducible k-points): 5 s on 4 vCPUs (AMD EPYC).", "Together these used 2.6 vCPU-hours."]}}